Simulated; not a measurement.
{"formula": "TlFeF3", "space_group": "Cmmm", "property": "orbital make-up of the electronic states", "method": {"name": "r²SCAN+U (U = 2.5 eV on Fe), with Löwdin's projections of the states", "program": "our DFT code", "known_error": "In our tests on eleven compounds of Cr to Ni, VASP's U, which acts on other orbitals than our DFT code's, gave the d states 1 to 9 points more of the valence edge, in one made the lowest empty state another band's, and moved the d states' centre up by up to 0.4 eV and the anion's p down by up to 0.6 in the five where those were compared, while another choice of orbitals often changes a share by 10 to 60% of itself."}, "notes": ["Our DFT code projects the states on free atoms' orbitals, made orthogonal by Löwdin's method, and our own script averages over energy, so counts and shares are approximate.", "A shell's centre is the mean energy of the middle 80% of its filled states, over all its element's atoms, and its marks are the means around their 10% and 90% points. Its count includes its share of the bonds, so a formally empty shell has one too.", "What a shell has below the lowest energy that is counted, as in the 2s bands of N, O and F, is left out, so its count can be short.", "Energies are from the valence-band top, and states are counted down to −12 eV, or −17 for Tl 6s. A shell may have gaps between its marks, so its centre is a mean and needn't be a level. Weight in a distant band can pull a mark far out, and the centre too.", "The U lowers the filled states of the shell that it acts on and raises the empty ones, so these figures depend on its size.", "The shares of the highest filled and the lowest empty state are means over any states that are degenerate with them. Those within 0.3 eV can differ, since a flatter band nearby can outweigh that state.", "The rest of the states lies in shells that aren't named, such as most elements' outer s, or in no orbital, as between the atoms. Most metals' empty p shells aren't projected on, so their neighbours' counts and shares take in part of that weight.", "These states are calculated without spin–orbit coupling, which would split Tl 6p.", "The remaining notes are on the crystal's structure and ground state.", "In our tests on five chlorides and bromides, the gap in r²SCAN with a U was up to 1.5 eV too narrow. We have tested no fluoride, whose gap may be several eV too narrow.", "With spin–orbit coupling a gap in r²SCAN+U is usually too narrow, so it needn't be nearer the real one than the gap without.", "r²SCAN+U can choose the wrong magnetic order, or give one to a crystal that really has none.", "With a U, an order of the d orbitals can distort a crystal far more than it really does."], "caution": "The crystal's structure or ground state is in some doubt; see the notes after the results.", "values": {"filled_shells": {"Tl 6s": {"electrons_per_atom": 1.9, "centre_eV": -3.79, "lower_mark_eV": -6.7, "upper_mark_eV": -2.1}, "Tl 6p": {"electrons_per_atom": 0.5, "centre_eV": -5.23, "lower_mark_eV": -6.5, "upper_mark_eV": -3.3}, "Fe 3d": {"electrons_per_atom": 6.1, "centre_eV": -3.36, "lower_mark_eV": -6.5, "upper_mark_eV": -0.4}, "F 2p": {"electrons_per_atom": 5.7, "centre_eV": -4.98, "lower_mark_eV": -6.7, "upper_mark_eV": -3.1}}, "shares_within_0.3_eV_of_the_valence_band_top_percent": {"Fe 3d": 92, "F 2p": 8}, "shares_within_0.3_eV_of_the_conduction_band_bottom_percent": {"Tl 6p": 66, "Fe 3d": 12, "F 2p": 4, "Tl 6s": 1, "the rest": 17}, "shares_of_the_highest_filled_state_percent": {"Fe 3d": 91, "F 2p": 9}, "shares_of_the_lowest_empty_state_percent": {"Tl 6p": 68, "Fe 3d": 12, "F 2p": 3, "the rest": 18}}, "structure": {"cell": {"a": 5.764, "b": 5.97, "c": 4.247}, "sites": [["Tl", "2a", 0, 0, 0], ["Fe", "2c", 0.5, 0, 0.5], ["F", "2b", 0.5, 0, 0], ["F", "4f", 0.25, 0.25, 0.5]], "relaxed_in": "r²SCAN+U (U = 2.5 eV on Fe)", "starting_structure": "a calculated one from the Materials Cloud three-dimensional crystals database, as copied in the data set Massive Atomic Diversity"}, "ground_state": {"method": "r²SCAN+U", "program": "our DFT code", "energy_above_hull_meV_per_atom": 0, "magnetic_order": "antiferromagnetic"}, "notes_on_the_results": {"notes": ["The remaining notes are on the crystal's structure and ground state.", "The crystal's relaxation began in space group Pm-3m with 5 atoms in the primitive cell, and didn't keep that symmetry.", "The electrons with a U may settle in several states, and this is the lowest that a search found in this cell."]}, "run_times": {"this_property": ["Our DFT code, r²SCAN+U single point with density of states (10 atoms, 6×6×6 k-mesh, 14×14×14 k-mesh for the density of states, spin-polarised): 46 s on 16 vCPUs (AMD EPYC)."]}}